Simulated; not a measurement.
{"formula": "TiAl2", "space_group": "Cmmm", "property": "Raman spectrum", "method": {"name": "harmonic modes at Γ, from force constants by perturbation theory in r²SCAN", "program": "The DFT code, with our own scripts for the modes and their symmetries", "known_error": "In our tests on 8 metals, half of 23 measured Raman lines were met within 2.1%, but three were 13 to 15% off."}, "notes": ["The lines' areas aren't calculated.", "The k-points can move a metal's low modes far: in our tests a denser mesh raised one by half in one metal, and made a large imaginary one real in another."], "caution": "Some of these results are doubtful; see the notes after them.", "structure": {"cell": {"a": 3.915, "b": 12.065, "c": 3.992}, "sites": [["Ti", "4i", 0, 0.3436, 0], ["Al", "2a", 0, 0, 0], ["Al", "2c", 0.5, 0, 0.5], ["Al", "4j", 0, 0.1725, 0.5]], "relaxed_in": "r²SCAN", "starting_structure": "a measured one from the Crystallography Open Database"}, "values": {"lines_allowed_by_symmetry": 6, "strongest_line_cm-1": null, "strongest_line_percent_of_area": null, "strongest_line_efficiency_1e-9_per_cm_per_sr": null, "total_efficiency_1e-9_per_cm_per_sr": null, "lines": [{"frequency_cm-1": 226, "symmetry": "B1g", "kinetic_energy_and_motion": "Ti 82%, Al 18%"}, {"frequency_cm-1": 242, "symmetry": "B3g", "kinetic_energy_and_motion": "Al 55%, Ti 45%"}, {"frequency_cm-1": 259, "symmetry": "Ag", "kinetic_energy_and_motion": "Ti 83%, Al 17%"}, {"frequency_cm-1": 315, "symmetry": "Ag", "kinetic_energy_and_motion": "Al 83%, Ti 17%"}, {"frequency_cm-1": 326, "symmetry": "B3g", "kinetic_energy_and_motion": "Ti 55%, Al 45%"}, {"frequency_cm-1": 344, "symmetry": "B1g", "kinetic_energy_and_motion": "Al 82%, Ti 18%"}], "optical_modes_by_where_symmetry_allows_them": {"Raman": "2Ag + 2B1g + 2B3g", "infrared": "3B1u + 3B2u + 3B3u"}}, "ground_state": {"method": "r²SCAN", "program": "dft", "energy_above_hull_meV_per_atom": 0, "magnetic_order": "none"}, "notes_on_the_results": {"notes": ["In r²SCAN the crystal has no gap, so any laser would be in resonance.", "A separate calculation of its harmonic spectrum, by frozen waves, found no imaginary mode at its own wavevectors."]}, "run_times": {"this_property": ["r²SCAN DFPT Γ-point phonons with their ground state (6 atoms, 972 k-points): 4.1 min on 16 vCPUs (Intel Xeon)."]}}